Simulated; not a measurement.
{"formula": "K2TeS3", "space_group": "P2_1/c", "property": "electric field gradients and quadrupole couplings", "method": {"name": "r²SCAN+rVV10", "program": "dft", "known_error": "In our tests on 74 crystals, 83 quadrupole couplings of various elements lay typically 10% from the measured ones, and within 25% four times in five, though small ones can be far off."}, "notes": ["The gradients are for atoms at rest. Vzz is the tensor's principal value of largest size. A coupling is the size of eQVzz/h, for the isotope's tabulated quadrupole moment Q (Stone, IAEA, INDC(NDS)-0833, 2021). A site's number counts its element's sites in the structure's order.", "Spin–orbit coupling is left out, which can move the gradients at and beside Te. In our tests it moved some heavy elements' by next to nothing, and Bi's in Bi₂Se₃ by over half.", "The remaining notes are on the crystal's structure and ground state.", "The gap in r²SCAN+rVV10 is typically 20 to 30% too narrow, by our tests."], "values": {"sites": {"K1": {"Vzz_1e21_V_per_m2": -1.74, "asymmetry": 0.75, "Vzz_axis": "at 25° to its shortest bond (to S)", "isotope": "39K", "quadrupole_coupling_size_MHz": 2.53, "highest_NQR_line_MHz": 1.38}, "K2": {"Vzz_1e21_V_per_m2": -0.53, "asymmetry": 0.46, "Vzz_axis": "at 27° to its shortest bond (to S)", "isotope": "39K", "quadrupole_coupling_size_MHz": 0.771, "highest_NQR_line_MHz": 0.398}, "Te": {"Vzz_1e21_V_per_m2": -36.8, "asymmetry": 0.05}, "S1": {"Vzz_1e21_V_per_m2": 21.6, "asymmetry": 0.02, "isotope": "33S", "quadrupole_coupling_size_MHz": 36.3, "highest_NQR_line_MHz": 18.2}, "S2": {"Vzz_1e21_V_per_m2": 21.3, "asymmetry": 0.01, "isotope": "33S", "quadrupole_coupling_size_MHz": 35.7, "highest_NQR_line_MHz": 17.8}, "S3": {"Vzz_1e21_V_per_m2": 20.7, "asymmetry": 0.02, "isotope": "33S", "quadrupole_coupling_size_MHz": 34.7, "highest_NQR_line_MHz": 17.3}}}, "structure": {"cell": {"a": 6.31, "b": 8.932, "c": 14.576, "beta": 115.59}, "sites": [["K", "4e", 0.0088, 0.1064, 0.2468], ["K", "4e", 0.3367, 0.6306, 0.584], ["Te", "4e", 0.285, 0.1741, 0.5795], ["S", "4e", 0.0762, 0.6351, 0.913], ["S", "4e", 0.1849, 0.1646, 0.9379], ["S", "4e", 0.4793, 0.1612, 0.2184]], "relaxed_in": "r²SCAN+rVV10", "starting_structure": "a measured one from the Crystallography Open Database"}, "ground_state": {"method": "r²SCAN+rVV10", "program": "dft", "energy_above_hull_meV_per_atom": 0, "magnetic_order": "none"}, "run_times": {"this_property": ["r²SCAN+rVV10 single point with electric field gradients (24 atoms, 48 k-points): 17 s on 16 vCPUs (AMD EPYC)."]}}